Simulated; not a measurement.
{"formula": "AlAs", "space_group": "F-43m", "property": "a dopant's or impurity's charge states, levels and formation energy", "of": {"defect": "Sb on Al's site"}, "series": ["Guests on Al's site in AlAs (F-43m)", "Sb on Al's site in different crystals"], "results": {"r²SCAN": {"method": {"name": "r²SCAN supercell at one k-point, searched from several starting structures in PBEsol, corrected for its size, and set against HSE06's band edges, with the energies of the states that are stable or nearly so from a larger supercell of 128 atoms", "program": "VASP 6.6.1 for the supercells and the alignment of the band edges, and our DFT code for the host's permittivities, gap in HSE06 and competing phases, with our own scripts for the search, the relaxations and the size correction", "known_error": "As it's run here, against 16 measured levels of s and p elements on a site (12 in Si or Ge), this method was 0.09 eV off on average, or 7% of the gap (34% at worst), where guessing mid-gap is 31% off. That passed our mark. It gave no value for 2 more. The tests of the method as it's run here weren't blind: the calculation, and our rules for which values count, were refined after results on those cases had been seen, though nothing was fitted to them. Formation energies were checked only for 8 interstitial 3d metals in Si, and were 0.43 eV (16%) from measured ones on average, and mostly too low.", "formation_energies": "They are VASP's, all raised by 0.02 eV, which is our DFT code's difference from it on single points at a charge of +1, each with its own elements. That is because VASP's PAW files here are lighter."}, "values": {"host_band_gap_in_HSE06_eV": 2.09, "stable_charges": [2, 1, 0], "transition_levels": [{"charges": "+2/+1", "above_valence_band_eV": 0.89, "below_conduction_band_eV": 1.2}, {"charges": "+1/0", "above_valence_band_eV": 1.41, "below_conduction_band_eV": 0.68}], "formation_energy_with_fermi_level_at_valence_band_top_eV": {"+2": -0.48, "+1": 0.41, "0": 1.82, "-1": 3.98, "-2": 6.58}, "formation_energy_with_fermi_level_in_mid_gap_eV": 1.46, "growth_for_these_energies": {"favours_the_defect": "most", "chemical_potentials_from_elements_at_0_K_eV": {"Sb": 0.0, "Al": -1.25}, "in_equilibrium_with": ["elemental As", "elemental Sb"]}, "unpaired_electrons": {"+2": 0, "+1": 1, "0": 0}, "capture_of_a_carrier": {"charge_before": 2, "captures": "electron", "zero_phonon_line_eV": 1.2, "relaxation_energy_eV": 0.25, "mean_phonon_energy_meV": 33, "huang_rhys_factor": 7.5, "classical_barrier_to_nonradiative_capture_eV": 0.91, "emission_peak_if_radiative_eV": 0.95, "emission_width_at_300_K_eV": 0.28}}, "bader_charges": {"method": "Bader's partition of r²SCAN's density in our DFT code, on VASP's structures and spins, in units of e. They are usually much smaller than formal charges.", "by_the_cell's_charge": {"+2": {"guest": 0.6, "atom_that_it_replaces": 2.11, "nearest_neighbours": [{"element": "As", "count": 4, "mean_charge": -1.44, "in_the_perfect_crystal": -2.11}]}, "+1": {"guest": 0.58, "atom_that_it_replaces": 2.11, "nearest_neighbours": [{"element": "As", "count": 4, "mean_charge": -1.59, "in_the_perfect_crystal": -2.11}]}, "0": {"guest": 0.57, "atom_that_it_replaces": 2.11, "nearest_neighbours": [{"element": "As", "count": 4, "mean_charge": -1.73, "in_the_perfect_crystal": -2.11}]}}}, "second_code": {"method": "Our DFT code repeated the stable states in r²SCAN as single points on VASP's structures and spins, with its own PAW files and its own energies of the elements. It then searched each for a lower electronic state, with the spin free and the atoms held. The structures, the band edges, any change in a larger supercell and any hydrogen-like estimate are taken from the first calculation, so those aren't checked.", "levels_above_valence_band": {"(+2/+1)": {"VASP_eV": 0.89, "dft_eV": 0.9, "difference_as_percent_of_the_gap": 0.6}, "(+1/0)": {"VASP_eV": 1.41, "dft_eV": 1.41, "difference_as_percent_of_the_gap": 0.0}}, "formation_energy_from_the_elements_in_mid_gap": {"VASP_eV": 2.69, "dft_eV": 2.71, "difference_as_percent": 0.6}, "search_by_charge": {"+2": "It found no state more than 0.05 eV lower.", "+1": "It found no state more than 0.05 eV lower.", "0": "It found no state more than 0.05 eV lower."}}, "g0w0": {"method": "Our DFT code ran G₀W₀ from r²SCAN, without spin–orbit coupling, on the host's own cell, with a k-mesh of 4×4×4, and on the defect's closed shells, with the supercell's 54 sites and one k-point. A closed shell's quasiparticle gives the level with the atoms held, and our own code corrects that for the cell's size, taking its charge as a point. VASP's energy of the relaxation that follows is added where an electron leaves, and subtracted where one arrives. A level that takes several electrons at once is the mean of its steps. These levels weren't converged in the cell's size or checked against measurements, and a d or f level can depend strongly on the functional from which G₀W₀ starts.", "host's_gap_eV": 2.4, "levels": {"(+2/+1)": {"r²SCAN's_level_as_percent_of_HSE06's_gap": 43, "G₀W₀'s_level_above_its_valence_band_eV": 1.05, "as_percent_of_its_gap": 44, "steps": [{"from_charge": 2, "to_charge": 1, "G₀W₀'s_level_with_the_atoms_held_eV": 1.28, "r²SCAN's_relaxation_energy_eV": 0.25, "change_in_a_larger_supercell_eV": 0.02}]}, "(+1/0)": {"r²SCAN's_level_as_percent_of_HSE06's_gap": 67, "G₀W₀'s_level_above_its_valence_band_eV": 1.56, "as_percent_of_its_gap": 65, "steps": [{"from_charge": 0, "to_charge": 1, "G₀W₀'s_level_with_the_atoms_held_eV": 1.12, "r²SCAN's_relaxation_energy_eV": 0.41, "change_in_a_larger_supercell_eV": 0.03}]}}}}, "HSE06": {"method": {"name": "HSE06 supercell at one k-point, with the atoms relaxed from where r²SCAN left them after a search in PBEsol, and corrected for its size, with r²SCAN's changes of energy in a larger supercell of 128 atoms", "program": "Our DFT code, after the semilocal runs in VASP 6.6.1, with our own scripts for the search, the relaxations and the size correction", "known_error": "As it's run here, against 18 measured levels of s and p elements on a site (13 in Si or Ge), this method was 0.08 eV off on average, or 9% of the gap (36% at worst), and mostly too high, where guessing mid-gap is 32% off. That passed our mark. The tests of the method as it's run here weren't blind: the calculation, and our rules for which values count, were refined after results on those cases had been seen, though nothing was fitted to them."}, "values": {"host_band_gap_eV": 2.09, "stable_charges": [2, 1, 0], "transition_levels": [{"charges": "+2/+1", "above_valence_band_eV": 0.96, "below_conduction_band_eV": 1.13}, {"charges": "+1/0", "above_valence_band_eV": 1.39, "below_conduction_band_eV": 0.7}], "capture_of_a_carrier": {"charge_before": 2, "captures": "electron", "zero_phonon_line_eV": 1.13, "relaxation_energy_eV": 0.27, "mean_phonon_energy_meV": 32, "huang_rhys_factor": 8.4, "classical_barrier_to_nonradiative_capture_eV": 0.7, "emission_peak_if_radiative_eV": 0.86, "emission_width_at_300_K_eV": 0.29}}}, "DD-RSH-CAM": {"method": {"name": "DD-RSH-CAM supercell at one k-point, with the atoms relaxed from where r²SCAN left them after a search in PBEsol, and corrected for its size, with r²SCAN's changes of energy in a larger supercell of 128 atoms", "program": "Our DFT code, after the semilocal runs in VASP 6.6.1, with our own scripts for the search, the relaxations and the size correction", "known_error": "As it's run here, against 16 measured levels of s and p elements on a site (13 in Si or Ge), this method was 0.10 eV off on average, or 10% of the gap (42% at worst), and mostly too high, where guessing mid-gap is 31% off. That passed our mark. It gave no value for 2 more. The tests of the method as it's run here weren't blind: the calculation, and our rules for which values count, were refined after results on those cases had been seen, though nothing was fitted to them."}, "values": {"host_band_gap_eV": 2.23, "stable_charges": [2, 1, 0], "transition_levels": [{"charges": "+2/+1", "above_valence_band_eV": 1.07, "below_conduction_band_eV": 1.17}, {"charges": "+1/0", "above_valence_band_eV": 1.47, "below_conduction_band_eV": 0.76}], "capture_of_a_carrier": {"charge_before": 2, "captures": "electron", "zero_phonon_line_eV": 1.17, "relaxation_energy_eV": 0.26, "mean_phonon_energy_meV": 31, "huang_rhys_factor": 8.4, "classical_barrier_to_nonradiative_capture_eV": 0.78, "emission_peak_if_radiative_eV": 0.91, "emission_width_at_300_K_eV": 0.29}}}}, "formation_energy_from_the_elements_in_mid_gap": {"about": "The guest comes from its element at 0 K, and any atom that it replaces returns to its own, so no compound limits their chemical potentials. The Fermi level is in the middle of HSE06's gap, and each method has its own lowest charge there. The elements have r²SCAN's structures and magnetic orders in each method, but for weak moments and moves worth under 0.05 eV, and any change that r²SCAN found in a larger supercell is added in each. Unless it's noted otherwise, the r²SCAN and rev-vdW-DF2 values are VASP's, shifted by our DFT code's difference from it on single points in r²SCAN. The HSE06 value comes from the same code and supercells as its levels, with no dispersion forces. The rev-vdW-DF2 value comes from single points in VASP on r²SCAN's structures and spins, at each charge within 0.5 eV of the lowest in r²SCAN. HSE06's and rev-vdW-DF2's formation energies haven't been checked against measurements.", "r²SCAN": {"program": "VASP, shifted towards our DFT code", "charge": 1, "energy_eV": 2.71}, "HSE06": {"program": "our DFT code", "charge": 1, "energy_eV": 2.73, "by_charge_with_fermi_level_at_valence_band_top_eV": {"+2": 0.73, "+1": 1.69, "0": 3.08}}, "rev-vdW-DF2": {"program": "VASP, shifted towards our DFT code", "charge": 1, "energy_eV": 2.58}, "agreement": {"on_the_sign": "they agree", "spread_eV": 0.15, "spread_as_percent_of_the_mean_size": 6}}, "explaining_quantities": {"about": "These are for the first supercell, and the charges that came out stable, except those whose energy is only an estimate. Each functional relaxes from the last one's structure, and stops once it's predicted to gain under 8 meV more (16 in r²SCAN, after its first step), so distances may be a few hundredths of an Å off its own minimum, or still the last one's. One k-point can split bonds that should be equal, by as much as 6% for a soft centre in a narrow gap, and so a splitting of that size doesn't show a real distortion. A guest's move off its site may be false too. Orbitals are Kohn–Sham ones at the supercell's one k-point, which misses the band edges, and count from that functional's own valence-band top with no correction for the cell's charge, so they aren't transition levels. The nearest atoms needn't all be bonded.", "host_band_edges_on_r²SCAN's_structure_with_the_mean_potentials_aligned": {"r²SCAN": {"valence_band_top_eV": 0.0, "conduction_band_bottom_eV": 1.81}, "HSE06": {"valence_band_top_eV": -0.24, "conduction_band_bottom_eV": 1.85}}, "host_static_permittivity_in_r²SCAN_principal_values": [10.2, 10.2, 10.2], "r²SCAN": {"moments_and_shares": "within VASP's atomic spheres", "nearest_atoms_of_the_replaced_atom_Å": {"As": [2.46, 2.46, 2.46, 2.46]}, "by_charge": {"+2": {"no_atom_moved_in_this_functional": true, "nearest_atoms_Å": {"As": [2.62, 2.62, 2.63, 2.63]}, "guest_off_its_site_Å": 0.07, "largest_move_of_a_host_atom_Å": 0.22, "the_cell's_moment_μB": 0, "highest_filled_orbital": {"eV": -0.18, "percent_on_the_guest": 0}, "lowest_empty_orbital": {"eV": 1.2, "percent_on_the_guest": 25}}, "+1": {"no_atom_moved_in_this_functional": true, "nearest_atoms_Å": {"As": [2.67, 2.67, 2.68, 2.68]}, "guest_off_its_site_Å": 0.05, "largest_move_of_a_host_atom_Å": 0.26, "the_cell's_moment_μB": 1, "moment_on_the_guest_μB": 0.1, "highest_filled_orbital": {"eV": 0.98, "percent_on_the_guest": 25}, "lowest_empty_orbital": {"eV": 1.43, "percent_on_the_guest": 25}}, "0": {"nearest_atoms_Å": {"As": [2.68, 2.71, 2.71, 2.76]}, "largest_move_of_a_host_atom_Å": 0.39, "the_cell's_moment_μB": 0, "highest_filled_orbital": {"eV": 1.01, "percent_on_the_guest": 23}, "lowest_empty_orbital": {"eV": 2.06, "percent_on_the_guest": 33}}}}, "HSE06": {"moments_and_shares": "Hirshfeld's and Voronoi's, in our DFT code", "nearest_atoms_of_the_replaced_atom_Å": {"As": [2.46, 2.46, 2.46, 2.46]}, "by_charge": {"+2": {"nearest_atoms_Å": {"As": [2.59, 2.59, 2.61, 2.61]}, "guest_off_its_site_Å": 0.05, "largest_move_of_a_host_atom_Å": 0.18, "the_cell's_moment_μB": 0, "highest_filled_orbital": {"eV": -0.24, "percent_on_the_guest": 0}, "lowest_empty_orbital": {"eV": 1.7, "percent_on_the_guest": 15}}, "+1": {"nearest_atoms_Å": {"As": [2.64, 2.64, 2.67, 2.67]}, "guest_off_its_site_Å": 0.06, "largest_move_of_a_host_atom_Å": 0.25, "the_cell's_moment_μB": 1, "moment_on_the_guest_μB": 0.13, "highest_filled_orbital": {"eV": 1.09, "percent_on_the_guest": 16}, "lowest_empty_orbital": {"eV": 1.84, "percent_on_the_guest": 15}}, "0": {"nearest_atoms_Å": {"As": [2.66, 2.7, 2.71, 2.71]}, "largest_move_of_a_host_atom_Å": 0.38, "the_cell's_moment_μB": 0, "highest_filled_orbital": {"eV": 1.06, "percent_on_the_guest": 17}, "lowest_empty_orbital": {"eV": 2.45, "percent_on_the_guest": 17}}}}, "DD-RSH-CAM": {"moments_and_shares": "Hirshfeld's and Voronoi's, in our DFT code", "nearest_atoms_of_the_replaced_atom_Å": {"As": [2.46, 2.46, 2.46, 2.46]}, "by_charge": {"+2": {"nearest_atoms_Å": {"As": [2.59, 2.59, 2.61, 2.61]}, "guest_off_its_site_Å": 0.05, "largest_move_of_a_host_atom_Å": 0.19, "the_cell's_moment_μB": 0, "highest_filled_orbital": {"eV": -0.24, "percent_on_the_guest": 0}, "lowest_empty_orbital": {"eV": 1.89, "percent_on_the_guest": 15}}, "+1": {"nearest_atoms_Å": {"As": [2.64, 2.64, 2.67, 2.67]}, "guest_off_its_site_Å": 0.06, "largest_move_of_a_host_atom_Å": 0.25, "the_cell's_moment_μB": 1, "moment_on_the_guest_μB": 0.14, "highest_filled_orbital": {"eV": 1.1, "percent_on_the_guest": 16}, "lowest_empty_orbital": {"eV": 2.03, "percent_on_the_guest": 15}}, "0": {"nearest_atoms_Å": {"As": [2.66, 2.7, 2.7, 2.71]}, "largest_move_of_a_host_atom_Å": 0.38, "the_cell's_moment_μB": 0, "highest_filled_orbital": {"eV": 1.06, "percent_on_the_guest": 17}, "lowest_empty_orbital": {"eV": 2.6, "percent_on_the_guest": 17}}}}}, "structure": {"host": {"relaxed_in": "r²SCAN", "relaxed_by": "our DFT code", "cell": {"a": 5.679}, "sites": [["Al", "4a", 0, 0, 0], ["As", "4c", 0.25, 0.25, 0.25]], "starting_structure": "a measured one from the Crystallography Open Database"}, "defect_in_r²SCAN": {"supercell_vectors_Å": [[-8.518, 0.0, 8.518], [0.0, 8.518, 8.518], [-8.518, 8.518, 0.0]], "the_16_nearest_atoms_from_the_guest_by_charge_Å": {"+2": [["As", 1.49, -1.57, -1.47], ["As", -1.47, -1.57, 1.5], ["As", 1.55, 1.45, 1.56], ["As", -1.54, 1.46, -1.55], ["Al", -2.89, 2.83, 0.05], ["Al", 2.9, 2.82, -0.03], ["Al", -0.04, 2.82, 2.9], ["Al", 0.05, 2.83, -2.89], ["Al", -2.86, -0.02, 2.88], ["Al", 2.88, -0.02, -2.86], ["Al", -2.89, -0.14, -2.9], ["Al", -2.86, -2.94, -0.06], ["Al", -0.06, -2.94, -2.87], ["Al", 2.9, -0.14, 2.91], ["Al", 2.88, -2.94, 0.08], ["Al", 0.08, -2.94, 2.88]], "+1": [["As", 1.51, 1.58, 1.52], ["As", -1.53, 1.56, -1.52], ["As", -1.59, -1.49, 1.56], ["As", 1.56, -1.49, -1.59], ["Al", 0.0, -2.83, 2.87], ["Al", 2.87, -2.84, 0.01], ["Al", 2.85, 0.0, 2.86], ["Al", -0.04, -2.84, -2.89], ["Al", -2.9, -2.83, -0.02], ["Al", -2.88, -0.01, -2.88], ["Al", 2.86, 2.91, -0.05], ["Al", -0.06, 2.91, 2.87], ["Al", 0.03, 2.91, -2.88], ["Al", 2.88, 0.07, -2.91], ["Al", -2.88, 2.91, 0.03], ["Al", -2.91, 0.07, 2.89]], "0": [["As", 1.29, 1.97, 1.28], ["As", 1.34, -1.23, -2.01], ["As", -2.01, -1.23, 1.33], ["As", -1.59, 1.6, -1.59], ["Al", -0.36, -2.54, 2.59], ["Al", 2.6, -2.55, -0.36], ["Al", 2.59, 0.34, 2.59], ["Al", -0.28, -2.56, -3.2], ["Al", -3.2, -2.56, -0.28], ["Al", -0.32, 3.2, 2.59], ["Al", 2.59, 3.21, -0.32], ["As", 1.08, -3.87, 1.08], ["Al", 2.61, 0.35, -3.24], ["Al", -3.24, 0.35, 2.61], ["As", 1.09, -1.07, 3.94], ["As", 3.94, -1.07, 1.09]]}}}, "notes": {"on all the methods": ["Charges from +2 to −2 were calculated, in a supercell of 54 atoms whose images lie 12.0 Å apart. There, at one mean-value k-point, away from Γ, VASP relaxed 61 defect structures with PBEsol, and then, with r²SCAN, the best at each charge that the defect held. A relaxation stops, often at its first step in the second functional, once it is predicted to gain under 4 meV more in the first or 8 meV in the second (16 after its first step), and that gain is counted. One that runs out of steps may have up to 50 meV left. The size correction (after Kumagai and Oba) uses a static permittivity of 10.3. Of the structures in PBEsol, 32 began from random distortions, at charges of +2, +1, 0 and −1. Where PBEsol left other forms near the best there, the lowest few were relaxed in r²SCAN too. Last, ten in PBEsol began from the best structure of a nearby charge. That stage found no clearly lower state that is counted. Since the first supercell's size can decide between close structures, three more of them, at a charge of 0, were relaxed in r²SCAN in a larger one too. No clearly lower state came of that.", "Only the nearest neighbours are listed, so longer bonds may be left out.", "Every value leaves out spin–orbit coupling, which in r²SCAN narrows the host's gap by 0.09 eV (5%).", "The host was relaxed with its symmetry kept. On a coarser k-mesh that both codes took, VASP's gap with the supercell's PAW files differs from our DFT code's in HSE06 by +0.011 eV (+0.5%), and in DD-RSH-CAM by +0.055 eV (+2.5%). The conduction-band bottom is set by our DFT code's gap, so depths below it from VASP's cells would change by as much against VASP's own.", "DD-RSH-CAM's share of exact exchange comes from the electronic permittivity in r²SCAN, and wasn't made self-consistent. Fitted to the screening in the random-phase approximation on r²SCAN's bands, its inverse range is 1.19 Å⁻¹.", "The search can still miss a lower structure. In 91 settled defects of a random sample, twelve further random starting structures at each charge that they held lowered the least energy at some Fermi level by over 0.1 eV in 11, in r²SCAN's first supercell. The median of those falls was 0.4 eV (17% of the gap), and the largest 1.9 eV. Counting unstable charges too, 27 of 424 states fell by over 0.1 eV. This record's values include no such further random structures.", "To scale any error here, 0.1 eV is 4.8% of this crystal's gap in HSE06. The tests and other runs of ours that the methods' notes cite mostly used earlier builds of the programs."], "on r²SCAN": ["Aligned by the mean electrostatic potential, HSE06's valence-band top lies 0.24 eV below r²SCAN's, and its conduction-band bottom 0.05 eV above r²SCAN's, whose gap is 1.81 eV with the supercell's settings. Unless it is said below, a deep level stays put while those edges move, so its depth changes by that edge's shift.", "With r²SCAN, VASP also relaxed the states that are stable or nearly so in a larger supercell, of 128 atoms whose images lie 16.1 Å apart, and corrected them likewise. That changed their energies by −0.01 eV at +2, 0.00 eV at +1, +0.03 eV at 0 and −0.01 eV at −1. The results include those changes, while the structures and the relaxation that follows a capture are the first cell's. Any other charge takes the change of the nearest one that was repeated. Counting from the valence-band top, the first cell alone gave (+2/+1) at 0.87 eV; (+1/0) at 1.38 eV.", "No negative state was found to be stable in the gap (though the crossing (0/−1) lies only 0.08 eV inside the conduction band).", "At a charge of +2, it has 4 As at 2.63 Å, where Al had 4 As at 2.46 Å. At a charge of +1, with one unpaired electron and 89% of the atoms' spin on four As and one Sb, it has 4 As at 2.67 Å, where Al had 4 As at 2.46 Å. At a charge of 0, it has 4 As at 2.68 to 2.76 Å, where Al had 4 As at 2.46 Å, and lies 0.5 Å off the site.", "At a charge of −2 it or the atoms near it can rearrange, but the best such structure that was found misses being stable by 0.58 eV where it comes nearest: it has 4 As at 2.70 to 3.17 Å and 2 Al at 3.18 to 3.22 Å, where Al had 4 As at 2.46 Å, and lies 1.0 Å off the site.", "At a charge of +2 the defect can capture an electron from the conduction-band bottom, which frees 1.20 eV. The atoms then move, by 2.6 amu^½ Å in mass-weighted distance, and give 0.25 eV to phonons, so the emission peaks at 0.95 eV. Of that relaxation, 0.04 eV is the correction for the cell's size, mostly for the ions' polarisation beyond it. The motion and its forces are only those within the cell. By the forces that set off that motion, the phonons' mean energy is 33 meV, and so the Huang–Rhys factor is 7.5. That makes the band 0.21 eV wide at half its height in the cold, and 0.28 eV at 300 K. The two states' parabolas cross 0.91 eV up, which is the classical barrier to capture without light. Any error in HSE06's gap passes into these energies. Stiff modes rule the phonons' mean energy, so the Huang–Rhys factor is a lower bound. In our tests of an earlier version of this method in GaN, emission peaks were 0.15 to 0.9 eV too low, or 4 to 26% of its gap.", "With the Fermi level less than 0.24 eV above the valence-band top its energy is below zero, so it would form until it had pushed the Fermi level back.", "The chemical potentials rest on energies at 0 K in r²SCAN, by our DFT code, of the elements, the host and any competing phases, each relaxed within its symmetry and searched for lower magnetic states in small cells. Those phases were picked from lists of known and predicted crystals by earlier calculations and learned potentials' estimates, so one may have been missed. Unmeasured cells that seem to be only the host with a little of the guest weren't counted."], "on HSE06": ["Our DFT code then relaxed the perfect cell and five of the defect's structures in HSE06, on the same lattice. The perfect cell's atoms hardly moved. The valence-band top is the perfect cell's highest level, moved by HSE06's step from its k-point to the true top, and the gap of 2.1 eV is HSE06's by our DFT code.", "At each structure's end our DFT code searched for a lower electronic state, with the net spin free. The atoms were held in that search, so it can miss a state that is lower only once they have moved. For the states that count it found none more than 0.03 eV lower.", "With r²SCAN, VASP also relaxed the states that are stable or nearly so in a larger supercell, of 128 atoms whose images lie 16.1 Å apart, and corrected them likewise. That changed their energies by −0.01 eV at +2, 0.00 eV at +1, +0.03 eV at 0 and −0.01 eV at −1. HSE06 wasn't run in that cell, and its energies at those charges are given the same changes. Any other charge takes the change of the nearest one that was repeated.", "As the Fermi level rises through the gap, the defect's charge goes from +2 to +1, then 0. (+2/+1) lies 0.96 eV above the valence-band top and 1.13 eV below the conduction-band bottom. (+1/0) lies 1.39 eV above the valence-band top and 0.70 eV below the conduction-band bottom. No negative state was found to be stable in the gap (though the crossing (0/−1) lies only 0.06 eV inside the conduction band).", "Counting from the valence-band top, the study from r²SCAN's energies, in the same gap, has (+2/+1) at 0.89 eV; (+1/0) at 1.41 eV.", "At a charge of +2, it has 4 As at 2.60 Å, where Al had 4 As at 2.46 Å. At a charge of +1, with one unpaired electron and 61% of the atoms' spin on three As and one Sb, it has 4 As at 2.64 to 2.67 Å, where Al had 4 As at 2.46 Å. At a charge of 0, it has 4 As at 2.66 to 2.71 Å, where Al had 4 As at 2.46 Å, and lies 0.5 Å off the site.", "At a charge of −2 it can rearrange, but the best such structure that was found misses being stable by 0.51 eV where it comes nearest: it has 4 As at 2.69 to 3.15 Å and 2 Al at 3.16 to 3.20 Å, where Al had 4 As at 2.46 Å, and lies 1.0 Å off the site.", "The defect's own relaxation in HSE06 gained 0.01 eV at +2, 0.01 eV at +1, 0.01 eV at 0, 0.01 eV at −1 and 0.01 eV at −2.", "At a charge of +2 the defect can capture an electron from the conduction-band bottom, which frees 1.13 eV. The atoms then move, by 2.3 amu^½ Å in mass-weighted distance, and give 0.27 eV to phonons, so the emission peaks at 0.86 eV. Of that relaxation, 0.04 eV is the correction for the cell's size, mostly for the ions' polarisation beyond it. The motion and its forces are only those within the cell. By the forces that set off that motion, the phonons' mean energy is 32 meV, and so the Huang–Rhys factor is 8.4. That makes the band 0.22 eV wide at half its height in the cold, and 0.29 eV at 300 K. The two states' parabolas cross 0.70 eV up, which is the classical barrier to capture without light. Any error in HSE06's gap passes into these energies. Stiff modes rule the phonons' mean energy, so the Huang–Rhys factor is a lower bound. This hybrid's light, as it's calculated here, wasn't checked against measurement."], "on DD-RSH-CAM": ["Our DFT code then relaxed the perfect cell and five of the defect's structures in DD-RSH-CAM, on the same lattice. The perfect cell's atoms hardly moved. The valence-band top is the perfect cell's highest level, moved by DD-RSH-CAM's step from its k-point to the true top, and the gap of 2.2 eV is DD-RSH-CAM's by our DFT code. DD-RSH-CAM's share of exact exchange falls from 100% at short range to 12% at long range, which is the inverse of the crystal's electronic permittivity, and is half way between at 0.4 Å.", "At each structure's end our DFT code searched for a lower electronic state, with the net spin free. The atoms were held in that search, so it can miss a state that is lower only once they have moved. For the states that count it found none more than 0.03 eV lower.", "With r²SCAN, VASP also relaxed the states that are stable or nearly so in a larger supercell, of 128 atoms whose images lie 16.1 Å apart, and corrected them likewise. That changed their energies by −0.01 eV at +2, 0.00 eV at +1, +0.03 eV at 0 and −0.01 eV at −1. DD-RSH-CAM wasn't run in that cell, and its energies at those charges are given the same changes. Any other charge takes the change of the nearest one that was repeated.", "As the Fermi level rises through the gap, the defect's charge goes from +2 to +1, then 0. (+2/+1) lies 1.07 eV above the valence-band top and 1.17 eV below the conduction-band bottom. (+1/0) lies 1.47 eV above the valence-band top and 0.76 eV below the conduction-band bottom. No negative state was found to be stable in the gap (though −1 misses by under 0.01 eV).", "Counting from the valence-band top, the study from r²SCAN's energies, in HSE06's gap of 2.1 eV, has (+2/+1) at 0.89 eV; (+1/0) at 1.41 eV. That puts (+2/+1) 1.20 eV and (+1/0) 0.68 eV below HSE06's conduction-band bottom.", "At a charge of +2, it has 4 As at 2.60 Å, where Al had 4 As at 2.46 Å. At a charge of +1, with one unpaired electron and 61% of the atoms' spin on three As and one Sb, it has 4 As at 2.64 to 2.67 Å, where Al had 4 As at 2.46 Å. At a charge of 0, it has 4 As at 2.66 to 2.71 Å, where Al had 4 As at 2.46 Å, and lies 0.5 Å off the site.", "At a charge of −2 it can rearrange, but the best such structure that was found misses being stable by 0.38 eV where it comes nearest: it has 4 As at 2.69 to 3.13 Å and 2 Al at 3.17 to 3.21 Å, where Al had 4 As at 2.46 Å, and lies 1.0 Å off the site.", "The defect's own relaxation in DD-RSH-CAM gained 0.01 eV at +2, 0.01 eV at +1, 0.01 eV at 0, 0.02 eV at −1 and 0.01 eV at −2.", "At a charge of +2 the defect can capture an electron from the conduction-band bottom, which frees 1.17 eV. The atoms then move, by 2.6 amu^½ Å in mass-weighted distance, and give 0.26 eV to phonons, so the emission peaks at 0.91 eV. Of that relaxation, 0.04 eV is the correction for the cell's size, mostly for the ions' polarisation beyond it. The motion and its forces are only those within the cell. By the forces that set off that motion, the phonons' mean energy is 31 meV, and so the Huang–Rhys factor is 8.4. That makes the band 0.21 eV wide at half its height in the cold, and 0.29 eV at 300 K. The two states' parabolas cross 0.78 eV up, which is the classical barrier to capture without light. Any error in DD-RSH-CAM's gap passes into these energies. Stiff modes rule the phonons' mean energy, so the Huang–Rhys factor is a lower bound. This hybrid's light, as it's calculated here, wasn't checked against measurement."]}, "run_times": ["HSE06 single point, with a search for lower states, in our DFT code, 2 runs (54 atoms): 124 to 133 s each on 8 vCPUs (AMD EPYC).", "HSE06 relaxation, with a search for lower states, in our DFT code, 7 runs (54 atoms): 56 to 683 s each on 8 vCPUs (AMD EPYC, Intel Xeon).", "HSE06 band edges of the host in our DFT code (2 atoms): 4 s on 16 vCPUs (AMD EPYC).", "DD-RSH-CAM single point, with a search for lower states, in our DFT code, 2 runs (54 atoms): 137 to 161 s each on 8 vCPUs (AMD EPYC).", "DD-RSH-CAM relaxation, with a search for lower states, in our DFT code, 7 runs (54 atoms): 70 to 640 s each on 8 vCPUs (AMD EPYC, Intel Xeon).", "DD-RSH-CAM band edges of the host in our DFT code (2 atoms): 8 s on 16 vCPUs (AMD EPYC).", "HSE06 single point of a reference in our DFT code, 2 runs (1 to 2 atoms): 11 to 18 s each on 8 vCPUs (AMD EPYC).", "r²SCAN single point, with a search for lower states, in our DFT code, 4 runs (54 atoms): 31 to 137 s each on 8 vCPUs (AMD EPYC, Intel Xeon).", "r²SCAN single point of a reference in our DFT code, 2 runs (1 to 2 atoms): 2 to 5 s each on 8 vCPUs (AMD EPYC).", "G₀W₀ of the host in our DFT code (2 atoms): 13 s on 16 vCPUs (Intel Xeon).", "G₀W₀ of a doped supercell in our DFT code, 2 runs (54 atoms): 123 to 233 s each on 16 vCPUs (Intel Xeon)."]}